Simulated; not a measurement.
{"formula": "Sc5AlSn3", "space_group": "P6_3/mcm", "property": "magnetic ground state among collinear orders", "method": {"name": "r²SCAN", "program": "dft", "known_error": "On metals with no moment on V to Ni or in an f shell in our tests, it told rightly whether a magnet has a net moment or is an antiferromagnet in 4 of 7, gave moments to 7 of 18 that have no magnetic order, and made weak magnets' moments several times too large. Its competing phases and elements may have used any of our builds. Put on one zero, their energies agreed within 0.13 meV per atom in nine of ten, but about one magnetic run in fifty ended in another state."}, "notes": ["The moments are spins alone, and a site's is that within a sphere whose radius is about 0.4 of its atom's shortest bond.", "A label such as Sc1 counts that element's sites, in the structure's order.", "The values with spin–orbit coupling rest on a further run, with no atom moved and the spins started along c. All the others leave it out."], "values": {"magnetic_order": "antiferromagnetic", "kind_of_order_is_decided_in_this_method": false, "net_moment_μB_per_formula_unit": 0.0, "site_moments_μB": {"Sc1": [0.2, -0.2]}, "with_spin_orbit": {"sizes_of_spin_moments_μB": {"Sc": {"from": 0.0, "to": 0.16}}}, "without_it_on_the_same_k_points": {"sizes_of_spin_moments_μB": {"Sc": {"from": 0.0, "to": 0.16}}}}, "structure": {"cell": {"a": 8.675, "c": 6.093}, "sites": [["Sc", "4d", "1/3", "2/3", 0], ["Sc", "6g", 0.2696, 0, 0.25], ["Al", "2b", 0, 0, 0], ["Sn", "6g", 0.6176, 0, 0.25]], "relaxed_in": "r²SCAN", "starting_structure": "a calculated one from the Open Quantum Materials Database"}, "ground_state": {"method": "r²SCAN", "program": "dft", "energy_above_hull_meV_per_atom": 52}, "notes_on_the_results": {"notes": ["The magnetic order is undecided, since the lowest states are too close to rank with confidence. One of them has a net moment of 0.4 μB per formula unit, and the values are for another. Spins are parallel out to 3.05 Å, and opposed in all of the Sc1–Sc1 pairs at 5.01 Å and in all at 5.86 Å. The spins form alternating (100) layers, 2.5 to 5.0 Å apart. DFT often gives a metal weak moments that the real one lacks, so this one's may not be real.", "This is the lowest state found from eight collinear starts. With the two compared states relaxed and with the full k-points, this state lies 1.9 meV per magnetic atom below the state without moments. The atoms that count as magnetic here are 2/5 of the Sc."]}}